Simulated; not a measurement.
{"material": "amorphous B₀.₈Hf₀.₂O₁.₃₇N₀.₁₅ on GaN", "family": "amorphous insulators on GaN and silicon carbide", "design": {"channel": "GaN", "host": "B", "guest": "Hf", "share": 0.2, "nitrogen": 0.1}, "what": "one periodic stack of amorphous B₀.₈Hf₀.₂O₁.₃₇N₀.₁₅ and GaN(0001), with two interfaces", "formula": "Ga120Hf10B40H18N128O77", "method": "Quenched from the melt with the learned potential PET-MAD, and partly relaxed in r²SCAN with the channel's inner planes held. The barriers use this stack's line-up, HSE06 edges for the channel, and dielectric-dependent PBE0 edges for the vibrating glass. The channel is two mirrored halves, whose backs are capped with hydrogen and face each other across a gap.", "check_against_measurements": {"summary": "Barriers for holes were compared with 18 photoemission values from three groups, mostly of simple oxides on GaN. A change of insulator within one group's values was 0.63 eV off, against 1.03 eV for predicting no change, but among the metal oxides alone it was hardly better than predicting no change. Barriers for electrons failed the same check (1.6 eV off, no better than no change), and oxynitrides, the interface's own dipole and the other properties are unchecked.", "properties": {"barrier for holes": {"bar": "missed, with an error in a change of 0.63 eV, where 0.5 was allowed and predicting no change gives 1.03", "least_change_taken_as_resolved": "0.65 eV"}}, "failed": {"barrier for electrons": "an error in a change of 1.63 eV, against a bar of 0.50 and 1.60 for predicting no change"}}, "known_limit": "Against 12 measured cases on GaN and SiC, ten of this method's conduction edges were within about 0.8 eV, as often high as low. MgO's was about 3 eV too low, and that of an oxide of Al and Ti 1.5 eV too high. So a change in the barrier for electrons between insulators was no better than predicting none.", "caveats": ["By our own rule, a cell is partly crystallised if its cations' strongest Bragg peak is over half a perfect crystal's. Glassy ones have 0.15 to 0.4 of it, and some lie between.", "The hybrid's gaps of these glasses can miss those of real films by about 2 eV either way. Silica's is 9.9 eV against a measured 8.9 (Afanas'ev and Stesmans, 2000), and MgO's barriers on GaN are 2.3 eV for holes and 0.1 for electrons, against a measured 1.2 and 2.8 (Supardan and colleagues, 2019)."], "quench_ps": 13.8, "partly_crystallised": false, "strongest_bragg_peak_of_the_cations": 0.124, "barriers_ev": {"electrons": 3.631, "holes": 1.202}, "r2scan_gap_at_one_k_point_ev": 1.367, "largest_force_left_ev_angstrom": 0.739, "structure_from_learned_potential": {"lattice_angstrom": [[9.567, 5.524, 0.0], [-9.567, 5.524, 0.0], [0.0, 0.0, 47.183]], "sites_fractional": [["Ga", 0.999, 0.4971, 0.5922], ["Ga", 0.1659, 0.8265, 0.5945], ["Ga", 0.9998, 0.9937, 0.5926], ["Ga", 0.1611, 0.328, 0.5925], ["Ga", 0.3324, 0.6605, 0.5933], ["Ga", 0.324, 0.1587, 0.5951], ["Ga", 0.499, 0.4954, 0.5937], ["Ga", 0.6674, 0.8318, 0.5955], ["Ga", 0.4943, 0.9945, 0.5917], ["Ga", 0.666, 0.3322, 0.5953], ["Ga", 0.8265, 0.6619, 0.5928], ["Ga", 0.828, 0.1615, 0.5957], ["N", 0.1661, 0.6617, 0.5796], ["N", 0.3291, 0.9958, 0.5806], ["N", 0.1622, 0.1616, 0.5797], ["N", 0.3315, 0.4945, 0.5811], ["N", 0.5019, 0.8304, 0.5805], ["N", 0.495, 0.3249, 0.5821], ["N", 0.6622, 0.6663, 0.5799], ["N", 0.8335, 0.9982, 0.5818], ["N", 0.6627, 0.1625, 0.5815], ["N", 0.8317, 0.4987, 0.5804], ["N", 0.9991, 0.8259, 0.5812], ["N", 0.9921, 0.3257, 0.5805], ["Ga", 0.1668, 0.6664, 0.539], ["Ga", 0.3324, 0.9998, 0.5393], ["Ga", 0.1666, 0.166, 0.539], ["Ga", 0.3335, 0.4997, 0.5394], ["Ga", 0.5009, 0.8327, 0.5393], ["Ga", 0.4993, 0.3317, 0.5401], ["Ga", 0.6659, 0.6673, 0.5391], ["Ga", 0.8331, 1.0, 0.5398], ["Ga", 0.6668, 0.1667, 0.5397], ["Ga", 0.8331, 0.4999, 0.5392], ["Ga", 0.0003, 0.8321, 0.5394], ["Ga", 0.9986, 0.3318, 0.5393], ["N", 0.0, 0.5, 0.526], ["N", 0.1667, 0.8333, 0.526], ["N", 0.0, 0.0, 0.526], ["N", 0.1667, 0.3333, 0.526], ["N", 0.3333, 0.6667, 0.526], ["N", 0.3333, 0.1667, 0.526], ["N", 0.5, 0.5, 0.526], ["N", 0.6667, 0.8333, 0.526], ["N", 0.5, 0.0, 0.526], ["N", 0.6667, 0.3333, 0.526], ["N", 0.8333, 0.6667, 0.526], ["N", 0.8333, 0.1667, 0.526], ["Ga", 0.0, 0.5, 0.4846], ["Ga", 0.1667, 0.8333, 0.4846], ["Ga", 0.0, 0.0, 0.4846], ["Ga", 0.1667, 0.3333, 0.4846], ["Ga", 0.3333, 0.6667, 0.4846], ["Ga", 0.3333, 0.1667, 0.4846], ["Ga", 0.5, 0.5, 0.4846], ["Ga", 0.6667, 0.8333, 0.4846], ["Ga", 0.5, 0.0, 0.4846], ["Ga", 0.6667, 0.3333, 0.4846], ["Ga", 0.8333, 0.6667, 0.4846], ["Ga", 0.8333, 0.1667, 0.4846], ["N", 0.1667, 0.6667, 0.471], ["N", 0.3333, 1.0, 0.471], ["N", 0.1667, 0.1667, 0.471], ["N", 0.3333, 0.5, 0.471], ["N", 0.5, 0.8333, 0.471], ["N", 0.5, 0.3333, 0.471], ["N", 0.6667, 0.6667, 0.471], ["N", 0.8333, 1.0, 0.471], ["N", 0.6667, 0.1667, 0.471], ["N", 0.8333, 0.5, 0.471], ["N", 0.0, 0.8333, 0.471], ["N", 1.0, 0.3333, 0.471], ["Ga", 0.1667, 0.6667, 0.4295], ["Ga", 0.3333, 1.0, 0.4295], ["Ga", 0.1667, 0.1667, 0.4295], ["Ga", 0.3333, 0.5, 0.4295], ["Ga", 0.5, 0.8333, 0.4295], ["Ga", 0.5, 0.3333, 0.4295], ["Ga", 0.6667, 0.6667, 0.4295], ["Ga", 0.8333, 1.0, 0.4295], ["Ga", 0.6667, 0.1667, 0.4295], ["Ga", 0.8333, 0.5, 0.4295], ["Ga", 0.0, 0.8333, 0.4295], ["Ga", 1.0, 0.3333, 0.4295], ["N", 0.0, 0.5, 0.416], ["N", 0.1667, 0.8333, 0.416], ["N", 0.0, 0.0, 0.416], ["N", 0.1667, 0.3333, 0.416], ["N", 0.3333, 0.6667, 0.416], ["N", 0.3333, 0.1667, 0.416], ["N", 0.5, 0.5, 0.416], ["N", 0.6667, 0.8333, 0.416], ["N", 0.5, 0.0, 0.416], ["N", 0.6667, 0.3333, 0.416], ["N", 0.8333, 0.6667, 0.416], ["N", 0.8333, 0.1667, 0.416], ["Ga", 0.0, 0.5, 0.3745], ["Ga", 0.1667, 0.8333, 0.3745], ["Ga", 0.0, 0.0, 0.3745], ["Ga", 0.1667, 0.3333, 0.3745], ["Ga", 0.3333, 0.6667, 0.3745], ["Ga", 0.3333, 0.1667, 0.3745], ["Ga", 0.5, 0.5, 0.3745], ["Ga", 0.6667, 0.8333, 0.3745], ["Ga", 0.5, 0.0, 0.3745], ["Ga", 0.6667, 0.3333, 0.3745], ["Ga", 0.8333, 0.6667, 0.3745], ["Ga", 0.8333, 0.1667, 0.3745], ["N", 0.1667, 0.6667, 0.3609], ["N", 0.3333, 1.0, 0.3609], ["N", 0.1667, 0.1667, 0.3609], ["N", 0.3333, 0.5, 0.3609], ["N", 0.5, 0.8333, 0.3609], ["N", 0.5, 0.3333, 0.3609], ["N", 0.6667, 0.6667, 0.3609], ["N", 0.8333, 1.0, 0.3609], ["N", 0.6667, 0.1667, 0.3609], ["N", 0.8333, 0.5, 0.3609], ["N", 0.0, 0.8333, 0.3609], ["N", 1.0, 0.3333, 0.3609], ["H", 0.3333, 1.0, 0.3393], ["H", 0.1667, 0.1667, 0.3393], ["H", 0.3333, 0.5, 0.3393], ["H", 0.5, 0.8333, 0.3393], ["H", 0.6667, 0.6667, 0.3393], ["H", 0.6667, 0.1667, 0.3393], ["H", 0.8333, 0.5, 0.3393], ["H", 0.0, 0.8333, 0.3393], ["H", 1.0, 0.3333, 0.3393], ["Ga", 0.0026, 0.4956, 0.9973], ["Ga", 0.1679, 0.8332, 0.0068], ["Ga", 0.9999, 0.9988, 0.9998], ["Ga", 0.1633, 0.3347, 0.0009], ["Ga", 0.3412, 0.6647, 0.9982], ["Ga", 0.3306, 0.1701, 0.9996], ["Ga", 0.5019, 0.5022, 0.0039], ["Ga", 0.6748, 0.8417, 0.9981], ["Ga", 0.502, 0.0071, 0.9991], ["Ga", 0.6654, 0.3344, 0.0001], ["Ga", 0.8351, 0.6648, 0.0016], ["Ga", 0.8325, 0.1645, 0.0006], ["N", 0.1719, 0.6658, 0.0118], ["N", 0.3327, 0.0022, 0.014], ["N", 0.1655, 0.1676, 0.0129], ["N", 0.3323, 0.4993, 0.0149], ["N", 0.5035, 0.8382, 0.0111], ["N", 0.4998, 0.3338, 0.0148], ["N", 0.6713, 0.6736, 0.0134], ["N", 0.8365, 0.001, 0.0145], ["N", 0.6673, 0.1697, 0.014], ["N", 0.8361, 0.497, 0.013], ["N", 0.0009, 0.831, 0.0149], ["N", 0.9963, 0.3322, 0.0142], ["Ga", 0.1672, 0.6643, 0.0549], ["Ga", 0.3351, 0.002, 0.0557], ["Ga", 0.1666, 0.1668, 0.0547], ["Ga", 0.3325, 0.4997, 0.0556], ["Ga", 0.501, 0.8343, 0.0539], ["Ga", 0.5003, 0.3329, 0.0556], ["Ga", 0.6678, 0.669, 0.0551], ["Ga", 0.8335, 0.0001, 0.0551], ["Ga", 0.6673, 0.1674, 0.055], ["Ga", 0.8338, 0.4986, 0.0547], ["Ga", 0.999, 0.8334, 0.0562], ["Ga", 0.999, 0.3329, 0.055], ["N", 0.0, 0.5, 0.0686], ["N", 0.1667, 0.8333, 0.0686], ["N", 0.0, 0.0, 0.0686], ["N", 0.1667, 0.3333, 0.0686], ["N", 0.3333, 0.6667, 0.0686], ["N", 0.3333, 0.1667, 0.0686], ["N", 0.5, 0.5, 0.0686], ["N", 0.6667, 0.8333, 0.0686], ["N", 0.5, 0.0, 0.0686], ["N", 0.6667, 0.3333, 0.0686], ["N", 0.8333, 0.6667, 0.0686], ["N", 0.8333, 0.1667, 0.0686], ["Ga", 0.0, 0.5, 0.1101], ["Ga", 0.1667, 0.8333, 0.1101], ["Ga", 0.0, 0.0, 0.1101], ["Ga", 0.1667, 0.3333, 0.1101], ["Ga", 0.3333, 0.6667, 0.1101], ["Ga", 0.3333, 0.1667, 0.1101], ["Ga", 0.5, 0.5, 0.1101], ["Ga", 0.6667, 0.8333, 0.1101], ["Ga", 0.5, 0.0, 0.1101], ["Ga", 0.6667, 0.3333, 0.1101], ["Ga", 0.8333, 0.6667, 0.1101], ["Ga", 0.8333, 0.1667, 0.1101], ["N", 0.1667, 0.6667, 0.1237], ["N", 0.3333, 1.0, 0.1237], ["N", 0.1667, 0.1667, 0.1237], ["N", 0.3333, 0.5, 0.1237], ["N", 0.5, 0.8333, 0.1237], ["N", 0.5, 0.3333, 0.1237], ["N", 0.6667, 0.6667, 0.1237], ["N", 0.8333, 1.0, 0.1237], ["N", 0.6667, 0.1667, 0.1237], ["N", 0.8333, 0.5, 0.1237], ["N", 0.0, 0.8333, 0.1237], ["N", 1.0, 0.3333, 0.1237], ["Ga", 0.1667, 0.6667, 0.1651], ["Ga", 0.3333, 1.0, 0.1651], ["Ga", 0.1667, 0.1667, 0.1651], ["Ga", 0.3333, 0.5, 0.1651], ["Ga", 0.5, 0.8333, 0.1651], ["Ga", 0.5, 0.3333, 0.1651], ["Ga", 0.6667, 0.6667, 0.1651], ["Ga", 0.8333, 1.0, 0.1651], ["Ga", 0.6667, 0.1667, 0.1651], ["Ga", 0.8333, 0.5, 0.1651], ["Ga", 0.0, 0.8333, 0.1651], ["Ga", 1.0, 0.3333, 0.1651], ["N", 0.0, 0.5, 0.1787], ["N", 0.1667, 0.8333, 0.1787], ["N", 0.0, 0.0, 0.1787], ["N", 0.1667, 0.3333, 0.1787], ["N", 0.3333, 0.6667, 0.1787], ["N", 0.3333, 0.1667, 0.1787], ["N", 0.5, 0.5, 0.1787], ["N", 0.6667, 0.8333, 0.1787], ["N", 0.5, 0.0, 0.1787], ["N", 0.6667, 0.3333, 0.1787], ["N", 0.8333, 0.6667, 0.1787], ["N", 0.8333, 0.1667, 0.1787], ["Ga", 0.0, 0.5, 0.2202], ["Ga", 0.1667, 0.8333, 0.2202], ["Ga", 0.0, 0.0, 0.2202], ["Ga", 0.1667, 0.3333, 0.2202], ["Ga", 0.3333, 0.6667, 0.2202], ["Ga", 0.3333, 0.1667, 0.2202], ["Ga", 0.5, 0.5, 0.2202], ["Ga", 0.6667, 0.8333, 0.2202], ["Ga", 0.5, 0.0, 0.2202], ["Ga", 0.6667, 0.3333, 0.2202], ["Ga", 0.8333, 0.6667, 0.2202], ["Ga", 0.8333, 0.1667, 0.2202], ["N", 0.1667, 0.6667, 0.2337], ["N", 0.3333, 1.0, 0.2337], ["N", 0.1667, 0.1667, 0.2337], ["N", 0.3333, 0.5, 0.2337], ["N", 0.5, 0.8333, 0.2337], ["N", 0.5, 0.3333, 0.2337], ["N", 0.6667, 0.6667, 0.2337], ["N", 0.8333, 1.0, 0.2337], ["N", 0.6667, 0.1667, 0.2337], ["N", 0.8333, 0.5, 0.2337], ["N", 0.0, 0.8333, 0.2337], ["N", 1.0, 0.3333, 0.2337], ["H", 0.3333, 1.0, 0.2554], ["H", 0.1667, 0.1667, 0.2554], ["H", 0.3333, 0.5, 0.2554], ["H", 0.5, 0.8333, 0.2554], ["H", 0.6667, 0.6667, 0.2554], ["H", 0.6667, 0.1667, 0.2554], ["H", 0.8333, 0.5, 0.2554], ["H", 0.0, 0.8333, 0.2554], ["H", 1.0, 0.3333, 0.2554], ["B", 0.0437, 0.3484, 0.8429], ["B", 0.7489, 0.3434, 0.7709], ["B", 0.3104, 0.0733, 0.8175], ["O", 0.7018, 0.6433, 0.9188], ["N", 0.8728, 0.9493, 0.6988], ["O", 0.5672, 0.9975, 0.7426], ["O", 0.03, 0.9627, 0.7352], ["O", 0.9896, 0.8872, 0.8119], ["O", 0.4459, 0.6196, 0.7043], ["O", 0.7088, 0.8818, 0.9583], ["N", 0.0182, 0.7808, 0.9192], ["O", 0.6694, 0.646, 0.7348], ["O", 0.5516, 0.3166, 0.6908], ["B", 0.4782, 0.4066, 0.868], ["B", 0.0865, 0.238, 0.7529], ["B", 0.5044, 0.9054, 0.867], ["B", 0.0864, 0.4631, 0.8933], ["O", 0.7984, 0.2385, 0.8988], ["O", 0.2338, 0.417, 0.693], ["O", 0.2217, 0.5757, 0.8867], ["B", 0.0178, 0.0342, 0.8834], ["O", 0.5344, 0.5098, 0.6318], ["B", 0.0647, 0.9768, 0.8335], ["Hf", 0.5766, 0.4555, 0.9288], ["B", 0.7358, 0.0144, 0.948], ["O", 0.503, 0.5175, 0.9648], ["O", 0.6923, 0.0097, 0.9206], ["O", 0.6504, 0.1901, 0.8299], ["B", 0.9645, 0.7933, 0.7912], ["O", 0.0711, 0.3554, 0.8701], ["O", 0.7895, 0.6734, 0.631], ["O", 0.3638, 0.1785, 0.9609], ["O", 0.9914, 0.2542, 0.7682], ["N", 0.7979, 0.5465, 0.7049], ["B", 0.0902, 0.4132, 0.9474], ["B", 0.1016, 0.256, 0.6549], ["B", 0.3274, 0.8095, 0.6339], ["O", 0.2673, 0.1171, 0.6325], ["O", 0.8029, 0.1347, 0.9625], ["O", 0.2046, 0.0726, 0.8323], ["O", 0.626, 0.2885, 0.7863], ["B", 0.4882, 0.1792, 0.9599], ["N", 0.0245, 0.4925, 0.957], ["O", 0.8364, 0.6421, 0.9629], ["O", 0.0363, 0.1736, 0.727], ["O", 0.2026, 0.8046, 0.6325], ["B", 0.2574, 0.6442, 0.7407], ["O", 0.472, 0.949, 0.8415], ["O", 0.6973, 0.8688, 0.6359], ["O", 0.7101, 0.3552, 0.6325], ["O", 0.0232, 0.702, 0.7372], ["B", 0.7991, 0.4254, 0.7176], ["B", 0.3628, 0.9495, 0.7811], ["O", 0.0249, 0.4797, 0.6305], ["N", 0.0136, 0.3379, 0.817], ["O", 0.3607, 0.0038, 0.7551], ["O", 0.0141, 0.9744, 0.6328], ["O", 0.1028, 0.393, 0.918], ["O", 0.7536, 0.424, 0.9141], ["O", 0.4566, 0.946, 0.6324], ["O", 0.3454, 0.7515, 0.7225], ["O", 0.2209, 0.2873, 0.7635], ["B", 0.9618, 0.3193, 0.7893], ["O", 0.2858, 0.9594, 0.8022], ["O", 0.1851, 0.6633, 0.7619], ["O", 0.0448, 0.7319, 0.7874], ["O", 0.1182, 0.1507, 0.6659], ["O", 0.6009, 0.8254, 0.7671], ["Hf", 0.2558, 0.354, 0.8947], ["B", 0.1294, 0.801, 0.9043], ["B", 0.4395, 0.7408, 0.7047], ["Hf", 0.819, 0.318, 0.6591], ["O", 0.4544, 0.3418, 0.8953], ["O", 0.4339, 0.7796, 0.879], ["B", 0.324, 0.4931, 0.7156], ["Hf", 0.6185, 0.977, 0.6572], ["Hf", 0.5831, 0.5053, 0.7035], ["O", 0.4448, 0.8906, 0.7851], ["O", 0.8394, 0.3508, 0.7019], ["O", 0.4403, 0.19, 0.8186], ["N", 0.6097, 0.465, 0.8547], ["B", 0.6389, 0.5623, 0.836], ["O", 0.9907, 0.9741, 0.8567], ["O", 0.6095, 0.3168, 0.9603], ["O", 0.4997, 0.0632, 0.9624], ["O", 0.9371, 0.5617, 0.6631], ["O", 0.0249, 0.3107, 0.6694], ["O", 0.7931, 0.1474, 0.6359], ["O", 0.396, 0.4957, 0.9239], ["B", 0.5462, 0.1916, 0.6927], ["O", 0.664, 0.6467, 0.6711], ["O", 0.3689, 0.6383, 0.9604], ["B", 0.055, 0.5576, 0.6544], ["Hf", 0.8892, 0.7665, 0.728], ["O", 0.9518, 0.7644, 0.6829], ["B", 0.5937, 0.076, 0.8468], ["B", 0.8979, 0.6234, 0.6836], ["O", 0.3466, 0.6986, 0.6318], ["B", 0.1442, 0.0838, 0.6438], ["N", 0.2319, 0.8017, 0.8912], ["B", 0.3517, 0.3904, 0.7569], ["B", 0.293, 0.7202, 0.8859], ["O", 0.1605, 0.3146, 0.6303], ["B", 0.1366, 0.4354, 0.6806], ["O", 0.4627, 0.0953, 0.712], ["B", 0.8286, 0.3698, 0.9016], ["O", 0.9137, 0.9665, 0.9026], ["O", 0.739, 0.3884, 0.7443], ["O", 0.8694, 0.3648, 0.7822], ["O", 0.1472, 0.3507, 0.9629], ["O", 0.4528, 0.482, 0.7745], ["B", 0.5733, 0.2237, 0.8116], ["O", 0.5223, 0.8486, 0.6875], ["O", 0.625, 0.1545, 0.6745], ["Hf", 0.8656, 0.8341, 0.9334], ["O", 0.1381, 0.1535, 0.8904], ["Hf", 0.9283, 0.5819, 0.9349], ["Hf", 0.8503, 0.8555, 0.6628], ["B", 0.4141, 0.555, 0.9503], ["B", 0.7081, 0.0956, 0.8987], ["B", 0.981, 0.0351, 0.72], ["O", 0.363, 0.4146, 0.8594], ["O", 0.8498, 0.7537, 0.773], ["O", 0.3889, 0.4112, 0.7271], ["B", 0.5398, 0.9051, 0.7649], ["O", 0.9664, 0.4807, 0.8957], ["N", 0.6325, 0.0367, 0.8733], ["B", 0.082, 0.6987, 0.7618], ["O", 0.6684, 0.6558, 0.8172], ["O", 0.1442, 0.5613, 0.6752], ["Hf", 0.6278, 0.6686, 0.7756], ["B", 0.4646, 0.0305, 0.7361], ["O", 0.2513, 0.5193, 0.7379], ["O", 0.987, 0.9553, 0.9632], ["B", 0.6568, 0.6009, 0.643]]}, "structure_after_r2scan": {"lattice_angstrom": [[9.567, 5.524, 0.0], [-9.567, 5.524, 0.0], [0.0, 0.0, 47.183]], "sites_fractional": [["Ga", 0.0045, 0.5031, 0.593], ["Ga", 0.1759, 0.8322, 0.5958], ["Ga", 0.006, 0.9991, 0.5925], ["Ga", 0.1668, 0.3322, 0.5923], ["Ga", 0.3385, 0.6653, 0.5942], ["Ga", 0.331, 0.1633, 0.5952], ["Ga", 0.505, 0.5004, 0.5944], ["Ga", 0.6705, 0.8369, 0.596], ["Ga", 0.5032, 0.0, 0.5947], ["Ga", 0.6725, 0.3373, 0.5962], ["Ga", 0.8325, 0.6678, 0.5929], ["Ga", 0.8345, 0.1674, 0.5961], ["N", 0.1716, 0.666, 0.5802], ["N", 0.3374, 0.0009, 0.5812], ["N", 0.1684, 0.1658, 0.5795], ["N", 0.3373, 0.499, 0.5813], ["N", 0.5065, 0.8354, 0.5806], ["N", 0.5013, 0.3302, 0.5824], ["N", 0.6676, 0.6713, 0.5801], ["N", 0.8387, 0.0026, 0.5819], ["N", 0.6683, 0.1675, 0.582], ["N", 0.837, 0.5037, 0.5806], ["N", 0.0067, 0.831, 0.5816], ["N", 0.9983, 0.3324, 0.5808], ["Ga", 0.1675, 0.667, 0.5394], ["Ga", 0.334, 0.0002, 0.54], ["Ga", 0.1673, 0.1666, 0.5389], ["Ga", 0.3344, 0.5006, 0.5397], ["Ga", 0.5014, 0.8339, 0.5397], ["Ga", 0.5002, 0.3325, 0.5404], ["Ga", 0.6663, 0.6679, 0.5394], ["Ga", 0.8334, 0.0004, 0.5401], ["Ga", 0.6666, 0.1667, 0.5403], ["Ga", 0.8336, 0.5002, 0.5395], ["Ga", 0.0015, 0.8325, 0.5398], ["Ga", 0.9989, 0.3326, 0.5396], ["N", 0.0, 0.5, 0.526], ["N", 0.1667, 0.8333, 0.526], ["N", 0.0, 0.0, 0.526], ["N", 0.1667, 0.3333, 0.526], ["N", 0.3333, 0.6667, 0.526], ["N", 0.3333, 0.1667, 0.526], ["N", 0.5, 0.5, 0.526], ["N", 0.6667, 0.8333, 0.526], ["N", 0.5, 0.0, 0.526], ["N", 0.6667, 0.3333, 0.526], ["N", 0.8333, 0.6667, 0.526], ["N", 0.8333, 0.1667, 0.526], ["Ga", 0.0, 0.5, 0.4846], ["Ga", 0.1667, 0.8333, 0.4846], ["Ga", 0.0, 0.0, 0.4846], ["Ga", 0.1667, 0.3333, 0.4846], ["Ga", 0.3333, 0.6667, 0.4846], ["Ga", 0.3333, 0.1667, 0.4846], ["Ga", 0.5, 0.5, 0.4846], ["Ga", 0.6667, 0.8333, 0.4846], ["Ga", 0.5, 0.0, 0.4846], ["Ga", 0.6667, 0.3333, 0.4846], ["Ga", 0.8333, 0.6667, 0.4846], ["Ga", 0.8333, 0.1667, 0.4846], ["N", 0.1667, 0.6667, 0.471], ["N", 0.3333, 1.0, 0.471], ["N", 0.1667, 0.1667, 0.471], ["N", 0.3333, 0.5, 0.471], ["N", 0.5, 0.8333, 0.471], ["N", 0.5, 0.3333, 0.471], ["N", 0.6667, 0.6667, 0.471], ["N", 0.8333, 1.0, 0.471], ["N", 0.6667, 0.1667, 0.471], ["N", 0.8333, 0.5, 0.471], ["N", 0.0, 0.8333, 0.471], ["N", 1.0, 0.3333, 0.471], ["Ga", 0.1667, 0.6667, 0.4295], ["Ga", 0.3333, 1.0, 0.4295], ["Ga", 0.1667, 0.1667, 0.4295], ["Ga", 0.3333, 0.5, 0.4295], ["Ga", 0.5, 0.8333, 0.4295], ["Ga", 0.5, 0.3333, 0.4295], ["Ga", 0.6667, 0.6667, 0.4295], ["Ga", 0.8333, 1.0, 0.4295], ["Ga", 0.6667, 0.1667, 0.4295], ["Ga", 0.8333, 0.5, 0.4295], ["Ga", 0.0, 0.8333, 0.4295], ["Ga", 1.0, 0.3333, 0.4295], ["N", 0.0, 0.5, 0.416], ["N", 0.1667, 0.8333, 0.416], ["N", 0.0, 0.0, 0.416], ["N", 0.1667, 0.3333, 0.416], ["N", 0.3333, 0.6667, 0.416], ["N", 0.3333, 0.1667, 0.416], ["N", 0.5, 0.5, 0.416], ["N", 0.6667, 0.8333, 0.416], ["N", 0.5, 0.0, 0.416], ["N", 0.6667, 0.3333, 0.416], ["N", 0.8333, 0.6667, 0.416], ["N", 0.8333, 0.1667, 0.416], ["Ga", 0.0, 0.5, 0.3745], ["Ga", 0.1667, 0.8333, 0.3745], ["Ga", 0.0, 0.0, 0.3745], ["Ga", 0.1667, 0.3333, 0.3745], ["Ga", 0.3333, 0.6667, 0.3745], ["Ga", 0.3333, 0.1667, 0.3745], ["Ga", 0.5, 0.5, 0.3745], ["Ga", 0.6667, 0.8333, 0.3745], ["Ga", 0.5, 0.0, 0.3745], ["Ga", 0.6667, 0.3333, 0.3745], ["Ga", 0.8333, 0.6667, 0.3745], ["Ga", 0.8333, 0.1667, 0.3745], ["N", 0.1667, 0.6667, 0.3609], ["N", 0.3333, 1.0, 0.3609], ["N", 0.1667, 0.1667, 0.3609], ["N", 0.3333, 0.5, 0.3609], ["N", 0.5, 0.8333, 0.3609], ["N", 0.5, 0.3333, 0.3609], ["N", 0.6667, 0.6667, 0.3609], ["N", 0.8333, 1.0, 0.3609], ["N", 0.6667, 0.1667, 0.3609], ["N", 0.8333, 0.5, 0.3609], ["N", 0.0, 0.8333, 0.3609], ["N", 1.0, 0.3333, 0.3609], ["H", 0.3333, 1.0, 0.3393], ["H", 0.1667, 0.1667, 0.3393], ["H", 0.3333, 0.5, 0.3393], ["H", 0.5, 0.8333, 0.3393], ["H", 0.6667, 0.6667, 0.3393], ["H", 0.6667, 0.1667, 0.3393], ["H", 0.8333, 0.5, 0.3393], ["H", 0.0, 0.8333, 0.3393], ["H", 1.0, 0.3333, 0.3393], ["Ga", 0.9991, 0.494, 0.9967], ["Ga", 0.1667, 0.8324, 0.0065], ["Ga", 0.9982, 0.9964, 0.9994], ["Ga", 0.1607, 0.3341, 0.0004], ["Ga", 0.3395, 0.6631, 0.998], ["Ga", 0.3297, 0.1697, 0.9996], ["Ga", 0.4999, 0.5009, 0.0038], ["Ga", 0.6734, 0.8403, 0.9979], ["Ga", 0.5005, 0.0052, 0.9994], ["Ga", 0.6645, 0.3333, 0.0006], ["Ga", 0.8352, 0.6645, 0.0019], ["Ga", 0.83, 0.1621, 0.9997], ["N", 0.1703, 0.6645, 0.0116], ["N", 0.3315, 0.0019, 0.014], ["N", 0.164, 0.1669, 0.0125], ["N", 0.3304, 0.4977, 0.0149], ["N", 0.5022, 0.8367, 0.0113], ["N", 0.4987, 0.3331, 0.0149], ["N", 0.6698, 0.6723, 0.0134], ["N", 0.8353, 0.9998, 0.0143], ["N", 0.6663, 0.1684, 0.014], ["N", 0.8345, 0.4958, 0.0134], ["N", 0.0005, 0.8306, 0.0153], ["N", 0.9934, 0.3301, 0.0139], ["Ga", 0.167, 0.664, 0.0546], ["Ga", 0.3348, 0.0019, 0.0555], ["Ga", 0.1662, 0.1669, 0.0544], ["Ga", 0.3321, 0.4994, 0.0555], ["Ga", 0.5008, 0.834, 0.0538], ["Ga", 0.5001, 0.3329, 0.0556], ["Ga", 0.6676, 0.6689, 0.055], ["Ga", 0.8334, 0.0002, 0.0549], ["Ga", 0.6674, 0.1673, 0.0549], ["Ga", 0.8337, 0.4984, 0.0547], ["Ga", 0.9991, 0.8335, 0.0562], ["Ga", 0.9983, 0.3325, 0.0547], ["N", 0.0, 0.5, 0.0686], ["N", 0.1667, 0.8333, 0.0686], ["N", 0.0, 0.0, 0.0686], ["N", 0.1667, 0.3333, 0.0686], ["N", 0.3333, 0.6667, 0.0686], ["N", 0.3333, 0.1667, 0.0686], ["N", 0.5, 0.5, 0.0686], ["N", 0.6667, 0.8333, 0.0686], ["N", 0.5, 0.0, 0.0686], ["N", 0.6667, 0.3333, 0.0686], ["N", 0.8333, 0.6667, 0.0686], ["N", 0.8333, 0.1667, 0.0686], ["Ga", 0.0, 0.5, 0.1101], ["Ga", 0.1667, 0.8333, 0.1101], ["Ga", 0.0, 0.0, 0.1101], ["Ga", 0.1667, 0.3333, 0.1101], ["Ga", 0.3333, 0.6667, 0.1101], ["Ga", 0.3333, 0.1667, 0.1101], ["Ga", 0.5, 0.5, 0.1101], ["Ga", 0.6667, 0.8333, 0.1101], ["Ga", 0.5, 0.0, 0.1101], ["Ga", 0.6667, 0.3333, 0.1101], ["Ga", 0.8333, 0.6667, 0.1101], ["Ga", 0.8333, 0.1667, 0.1101], ["N", 0.1667, 0.6667, 0.1237], ["N", 0.3333, 1.0, 0.1237], ["N", 0.1667, 0.1667, 0.1237], ["N", 0.3333, 0.5, 0.1237], ["N", 0.5, 0.8333, 0.1237], ["N", 0.5, 0.3333, 0.1237], ["N", 0.6667, 0.6667, 0.1237], ["N", 0.8333, 1.0, 0.1237], ["N", 0.6667, 0.1667, 0.1237], ["N", 0.8333, 0.5, 0.1237], ["N", 0.0, 0.8333, 0.1237], ["N", 1.0, 0.3333, 0.1237], ["Ga", 0.1667, 0.6667, 0.1651], ["Ga", 0.3333, 1.0, 0.1651], ["Ga", 0.1667, 0.1667, 0.1651], ["Ga", 0.3333, 0.5, 0.1651], ["Ga", 0.5, 0.8333, 0.1651], ["Ga", 0.5, 0.3333, 0.1651], ["Ga", 0.6667, 0.6667, 0.1651], ["Ga", 0.8333, 1.0, 0.1651], ["Ga", 0.6667, 0.1667, 0.1651], ["Ga", 0.8333, 0.5, 0.1651], ["Ga", 0.0, 0.8333, 0.1651], ["Ga", 1.0, 0.3333, 0.1651], ["N", 0.0, 0.5, 0.1787], ["N", 0.1667, 0.8333, 0.1787], ["N", 0.0, 0.0, 0.1787], ["N", 0.1667, 0.3333, 0.1787], ["N", 0.3333, 0.6667, 0.1787], ["N", 0.3333, 0.1667, 0.1787], ["N", 0.5, 0.5, 0.1787], ["N", 0.6667, 0.8333, 0.1787], ["N", 0.5, 0.0, 0.1787], ["N", 0.6667, 0.3333, 0.1787], ["N", 0.8333, 0.6667, 0.1787], ["N", 0.8333, 0.1667, 0.1787], ["Ga", 0.0, 0.5, 0.2202], ["Ga", 0.1667, 0.8333, 0.2202], ["Ga", 0.0, 0.0, 0.2202], ["Ga", 0.1667, 0.3333, 0.2202], ["Ga", 0.3333, 0.6667, 0.2202], ["Ga", 0.3333, 0.1667, 0.2202], ["Ga", 0.5, 0.5, 0.2202], ["Ga", 0.6667, 0.8333, 0.2202], ["Ga", 0.5, 0.0, 0.2202], ["Ga", 0.6667, 0.3333, 0.2202], ["Ga", 0.8333, 0.6667, 0.2202], ["Ga", 0.8333, 0.1667, 0.2202], ["N", 0.1667, 0.6667, 0.2337], ["N", 0.3333, 1.0, 0.2337], ["N", 0.1667, 0.1667, 0.2337], ["N", 0.3333, 0.5, 0.2337], ["N", 0.5, 0.8333, 0.2337], ["N", 0.5, 0.3333, 0.2337], ["N", 0.6667, 0.6667, 0.2337], ["N", 0.8333, 1.0, 0.2337], ["N", 0.6667, 0.1667, 0.2337], ["N", 0.8333, 0.5, 0.2337], ["N", 0.0, 0.8333, 0.2337], ["N", 1.0, 0.3333, 0.2337], ["H", 0.3333, 1.0, 0.2554], ["H", 0.1667, 0.1667, 0.2554], ["H", 0.3333, 0.5, 0.2554], ["H", 0.5, 0.8333, 0.2554], ["H", 0.6667, 0.6667, 0.2554], ["H", 0.6667, 0.1667, 0.2554], ["H", 0.8333, 0.5, 0.2554], ["H", 0.0, 0.8333, 0.2554], ["H", 1.0, 0.3333, 0.2554], ["B", 0.0532, 0.3385, 0.8422], ["B", 0.7733, 0.3583, 0.774], ["B", 0.3074, 0.0616, 0.8154], ["O", 0.6978, 0.6211, 0.9206], ["N", 0.8352, 0.0002, 0.6874], ["O", 0.5983, 0.9932, 0.7496], ["O", 0.94, 0.9507, 0.7299], ["O", 0.9956, 0.8536, 0.8183], ["O", 0.4687, 0.6449, 0.7072], ["O", 0.7013, 0.8732, 0.9582], ["N", 0.0001, 0.7635, 0.9177], ["O", 0.6786, 0.6388, 0.7388], ["O", 0.5858, 0.3357, 0.6937], ["B", 0.4584, 0.3759, 0.8695], ["B", 0.0783, 0.2421, 0.7476], ["B", 0.4804, 0.9102, 0.8664], ["B", 0.0772, 0.4564, 0.8924], ["O", 0.7963, 0.2243, 0.8986], ["O", 0.2717, 0.451, 0.6871], ["O", 0.2084, 0.5718, 0.8859], ["B", 0.0142, 0.0198, 0.8866], ["O", 0.5457, 0.5183, 0.6323], ["B", 0.0745, 0.9549, 0.8378], ["Hf", 0.5605, 0.435, 0.9291], ["B", 0.7261, 0.0048, 0.9471], ["O", 0.4948, 0.5082, 0.9649], ["O", 0.6777, 0.9969, 0.9201], ["O", 0.6428, 0.1931, 0.8296], ["B", 0.9636, 0.7604, 0.7975], ["O", 0.0671, 0.3457, 0.87], ["O", 0.7998, 0.686, 0.6311], ["O", 0.3652, 0.1806, 0.9608], ["O", 0.9906, 0.2607, 0.7648], ["N", 0.8325, 0.5753, 0.7087], ["B", 0.0813, 0.4104, 0.947], ["B", 0.1138, 0.2663, 0.6556], ["B", 0.3536, 0.823, 0.635], ["O", 0.2819, 0.1333, 0.6329], ["O", 0.7936, 0.1249, 0.962], ["O", 0.2093, 0.0595, 0.8333], ["O", 0.6424, 0.3107, 0.7864], ["B", 0.4872, 0.1757, 0.9601], ["N", 0.0128, 0.4866, 0.9565], ["O", 0.842, 0.6409, 0.964], ["O", 0.0219, 0.1838, 0.7214], ["O", 0.2275, 0.8202, 0.633], ["B", 0.2589, 0.6399, 0.7412], ["O", 0.4454, 0.967, 0.8432], ["O", 0.7061, 0.8733, 0.6357], ["O", 0.7241, 0.3705, 0.6332], ["O", 0.0713, 0.7611, 0.745], ["B", 0.8328, 0.4499, 0.7196], ["B", 0.3714, 0.9452, 0.7817], ["O", 0.0264, 0.4967, 0.6321], ["N", 0.041, 0.3236, 0.8156], ["O", 0.4005, 0.0216, 0.7574], ["O", 0.0287, 0.9873, 0.6327], ["O", 0.095, 0.3902, 0.9178], ["O", 0.7363, 0.3997, 0.913], ["O", 0.4833, 0.9536, 0.6342], ["O", 0.3519, 0.7591, 0.7264], ["O", 0.2137, 0.2819, 0.7565], ["B", 0.9745, 0.3152, 0.7897], ["O", 0.2757, 0.9458, 0.7996], ["O", 0.1788, 0.6393, 0.7633], ["O", 0.0353, 0.6897, 0.793], ["O", 0.1304, 0.1606, 0.6667], ["O", 0.6029, 0.8067, 0.7748], ["Hf", 0.2428, 0.3434, 0.8956], ["B", 0.1025, 0.7842, 0.8995], ["B", 0.4474, 0.7582, 0.7073], ["Hf", 0.8387, 0.3348, 0.6585], ["O", 0.4314, 0.3166, 0.8974], ["O", 0.4121, 0.7799, 0.8764], ["B", 0.3425, 0.5103, 0.7129], ["Hf", 0.6631, 0.9939, 0.6642], ["Hf", 0.6015, 0.5171, 0.7048], ["O", 0.4405, 0.8741, 0.7877], ["O", 0.8631, 0.3756, 0.7014], ["O", 0.4343, 0.1821, 0.8122], ["N", 0.5903, 0.4257, 0.8571], ["B", 0.6249, 0.5249, 0.8386], ["O", 0.0048, 0.9509, 0.8617], ["O", 0.6095, 0.3131, 0.9611], ["O", 0.4953, 0.0586, 0.9628], ["O", 0.9651, 0.61, 0.6641], ["O", 0.0476, 0.3315, 0.6698], ["O", 0.8128, 0.166, 0.6356], ["O", 0.3894, 0.49, 0.9237], ["B", 0.5933, 0.2163, 0.6969], ["O", 0.678, 0.6519, 0.6719], ["O", 0.3661, 0.6347, 0.9605], ["B", 0.0673, 0.5832, 0.6555], ["Hf", 0.9, 0.7618, 0.7354], ["O", 0.9566, 0.7962, 0.6872], ["B", 0.5781, 0.0831, 0.8476], ["B", 0.9213, 0.6575, 0.6862], ["O", 0.3603, 0.7038, 0.6322], ["B", 0.1585, 0.0984, 0.6439], ["N", 0.1996, 0.7897, 0.8836], ["B", 0.3472, 0.3871, 0.7532], ["B", 0.2692, 0.714, 0.8817], ["O", 0.1642, 0.3157, 0.63], ["B", 0.1615, 0.4595, 0.6782], ["O", 0.5457, 0.1409, 0.7207], ["B", 0.8182, 0.3533, 0.9005], ["O", 0.9006, 0.9553, 0.9039], ["O", 0.7916, 0.4183, 0.7475], ["O", 0.8749, 0.3564, 0.7891], ["O", 0.1409, 0.3497, 0.9627], ["O", 0.4414, 0.4692, 0.7732], ["B", 0.5734, 0.2287, 0.8096], ["O", 0.5162, 0.8651, 0.6894], ["O", 0.6514, 0.1705, 0.676], ["Hf", 0.8558, 0.8213, 0.934], ["O", 0.1274, 0.1432, 0.8943], ["Hf", 0.9068, 0.5661, 0.9333], ["Hf", 0.8623, 0.8706, 0.661], ["B", 0.4087, 0.5494, 0.9501], ["B", 0.6967, 0.0843, 0.898], ["B", 0.931, 0.0484, 0.713], ["O", 0.3491, 0.3921, 0.86], ["O", 0.853, 0.7336, 0.7789], ["O", 0.4003, 0.4211, 0.7244], ["B", 0.5487, 0.8918, 0.7706], ["O", 0.9533, 0.4681, 0.8947], ["N", 0.6152, 0.0333, 0.873], ["B", 0.0956, 0.6968, 0.7671], ["O", 0.6595, 0.6211, 0.8202], ["O", 0.1567, 0.5804, 0.6753], ["Hf", 0.6226, 0.6447, 0.7793], ["B", 0.5159, 0.0499, 0.7419], ["O", 0.2517, 0.5177, 0.7339], ["O", 0.9812, 0.9453, 0.9633], ["B", 0.6679, 0.6093, 0.6436]]}, "definitions": "The barrier for holes is the channel's valence edge less the insulator's, and that for electrons is the insulator's conduction edge less the channel's. By our own rule, the glass's valence edge passes over one filled level for every 20 anions, which in oxides usually puts it 0.2 to 0.7 eV under the highest, and with nitrogen can put it further. Its conduction edge passes over up to as many empty levels that are spread over fewer than ten atoms.", "run_times": ["r²SCAN and HSE06 on the channel's crystal (4 atoms): 11 s on 16 vCPUs (Intel Xeon).", "melt, quench and vibrations of the glass with PET-MAD, 6 runs (126 atoms): 2,631 to 3,437 s each on 4 vCPUs (AMD EPYC).", "r²SCAN relaxation of the glass in the DFT code, 6 runs (126 atoms): 269 to 983 s each on 16 vCPUs (AMD EPYC, Intel Xeon).", "levels of the glass in the DFT code, once with HSE06 and twice with dielectric-dependent PBE0, 6 runs (126 atoms): 377 to 813 s each on 16 vCPUs (AMD EPYC, Intel Xeon).", "melt and quench of the insulator on the channel with PET-MAD, 10 runs (303 atoms): 735 to 3,627 s each on 16 vCPUs (AMD EPYC, Intel Xeon).", "r²SCAN relaxation of the stack in the DFT code, 10 runs (393 atoms): 541 to 1,406 s each on 16 vCPUs (AMD EPYC, Intel Xeon)."]}